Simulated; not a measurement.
{"material": "amorphous SiO₂/largely crystalline HfO₂ with an oxide layer of Tm", "family": "dipole layers between amorphous silica and largely crystalline hafnia", "design": {"dopant": "Tm", "codopant": null, "share": 50}, "added_cations_1e14_per_cm2": {"Tm": 7.26}, "method": "Learned potentials made this structure. NEP89 quenched the two films, and PET-MAD relaxed them, and then, with every mass set to 25 u, melted the middle of the stack at 5000 K, held it at 3200 K for 4.5 ps, cooled it to 1400 K in 9 ps and then to 100 K, and relaxed it. r²SCAN in our DFT code at 500 eV (PAW, Γ point, dipole correction) then relaxed it for up to 12 steps, towards 0.12 eV/Å. Atoms tagged 0 stayed where the potentials put them, and those tagged 2 moved as one body. The undoped stacks' and crystalline oxides' values were calculated beforehand in our DFT code, with the same PAW files. A threshold shift is the vacuum step of a blank, which is the same stack with a layer of HfO₂, less this stack's. The learned potential is poor for open 4f shells, so it melted Lu in place of Tm, and only the DFT relaxation tells the two apart. There Tm is trivalent, with its 4f electrons held in the core, so their levels are left out of the gap.", "check_against_measurements": "This method missed its check: for six elements, differences between mean shifts were 0.32 V off, where 0.25 was allowed and predicting no change gives 0.44. That supports a large change's direction, and not its size. The other quantities are unchecked. No measured shift was compared for Tm.", "limits": "There is no silicon channel, gate metal or fixed charge, and the layer was put at the interface by hand. The potentials have no explicit long-range electrostatics. PET-MAD's energies favour large dipoles more than r²SCAN's do, so it probably exaggerates differences between layers. The slab's free faces can set its gap. The melt's height is fixed by an assumed volume for each oxide, which the added thickness mostly repeats.", "note": "This is one small glass. Its step scatters from glass to glass by 0.6 to 1.2 V, depending on the layer, so only the mean of many is a prediction. A state's shares are as our DFT code divides it among the atoms, and another division would give other shares.", "caution": "Some of these results are doubtful; see the notes after them.", "zero_of_the_shifts": "The blank only adds HfO₂ to HfO₂, which should shift nothing, yet its vacuum step lies 0.26 ± 0.05 V from that of the stack with no layer, for an unknown cause. So the zero of these shifts is unsure by about that much, and those from the blank were mostly more negative than the measured ones.", "threshold_shift_of_all_cells_V": {"mean": -0.266, "standard_error": 0.083, "cells": 126, "mean_from_the_stack_with_no_layer": -0.01}, "r2SCAN": {"vacuum_step_hafnia_less_silica_eV": -1.74, "slab_gap_eV": 3.965, "highest_filled_state_shares": {"Si": 0.01, "O": 0.95, "Hf": 0.01, "Tm": 0.04}, "lowest_empty_state_shares": {"Si": 0.0, "O": 0.41, "Hf": 0.58, "Tm": 0.01}, "threshold_shift_V": -0.402, "largest_force_left_eV_per_angstrom": 0.104, "dopants": {"Tm": {"effective_coordination_number": 5.57, "oxygen_bond_angstrom": 2.221, "share_of_its_oxygens_on_Si": 0.59, "share_of_its_oxygens_on_Hf": 0.56}}, "Si_O_Si_bridges": 36, "oxygens_on_one_Si": 24, "O_O_bonds": 0}, "structure_from_the_learned_potentials": {"cell_angstrom": [10.5, 10.5, 29.0], "elements": "Si Si O O O Si O Si Si O O Si O O Si O O O O O O Si O O Si Si Si Si O O O Si O O O O Si O Si O O O O O Si O O O Si O O Si O Si O O Si O O O Si O Si O O O O O Si O Si O Hf O Hf O O O O O O O O O Hf Hf Hf Hf O O O O O O O Hf Hf Hf O O O O O Hf Hf O O O O Hf O Hf O O O Hf O Hf Hf O Hf O O Hf O O O O Hf Hf Hf O Hf O O O O O Hf O Hf O O O Tm O O Tm O Tm O Tm Tm O Tm O O Tm O Tm O O O O", "tags": "11010011101110000100101101000010011000100000001101111100010111110011101111111111112121212122211211222122222122221212212212121221212111212111122211111111111111111111", "positions_angstrom": [[8.455, 6.73, 15.236], [5.721, 7.514, 9.501], [6.332, 1.3, 5.207], [3.907, 5.176, 12.245], [5.314, 8.679, 8.414], [4.929, 1.329, 6.061], [2.341, 9.208, 11.343], [7.702, 3.837, 10.539], [10.442, 1.632, 13.225], [9.841, 3.925, 6.934], [6.121, 4.331, 10.638], [7.794, 1.035, 12.124], [2.402, 3.41, 11.054], [1.359, 10.039, 5.454], [8.41, 9.022, 7.401], [3.289, 8.158, 5.634], [5.456, 6.79, 6.43], [9.083, 8.197, 11.37], [3.045, 9.826, 7.647], [9.927, 9.384, 6.972], [4.445, 6.682, 10.04], [8.284, 3.799, 7.396], [2.131, 5.832, 10.105], [9.26, 0.65, 12.718], [10.483, 0.13, 6.099], [0.84, 4.212, 17.542], [7.74, 1.018, 5.981], [6.879, 6.454, 7.125], [4.402, 2.863, 6.141], [0.426, 1.409, 6.969], [0.273, 2.461, 11.844], [3.821, 6.833, 6.413], [3.861, 0.31, 5.37], [3.143, 2.045, 15.948], [1.922, 9.806, 15.908], [8.003, 7.577, 6.796], [0.567, 2.962, 7.36], [3.082, 6.84, 7.891], [1.181, 2.497, 10.449], [7.867, 2.301, 6.968], [8.279, 9.181, 8.993], [9.19, 0.723, 5.228], [6.716, 6.516, 8.744], [3.444, 5.372, 5.787], [4.472, 10.071, 8.42], [1.948, 3.514, 6.786], [6.866, 0.943, 13.481], [4.222, 0.002, 9.933], [2.856, 9.693, 6.016], [7.591, 7.699, 14.251], [7.771, 2.327, 11.177], [3.342, 5.807, 9.093], [6.59, 8.01, 10.765], [5.514, 4.62, 12.105], [8.104, 3.951, 8.988], [0.556, 2.949, 8.978], [3.469, 4.04, 6.736], [2.796, 6.112, 15.036], [7.447, 10.14, 6.763], [4.9, 4.716, 15.728], [4.55, 1.673, 16.769], [1.792, 1.026, 10.188], [2.5, 4.273, 12.417], [8.656, 4.794, 11.354], [3.98, 4.497, 8.241], [5.157, 0.792, 7.594], [1.388, 5.393, 12.785], [7.347, 10.292, 11.212], [2.94, 0.134, 10.917], [7.414, 4.981, 6.7], [7.966, 8.947, 10.556], [1.191, 0.826, 13.916], [7.698, 3.117, 19.485], [9.544, 2.873, 20.134], [3.826, 3.816, 19.422], [5.08, 5.469, 18.577], [0.856, 4.642, 15.955], [4.733, 2.896, 17.842], [7.643, 5.044, 18.987], [2.496, 4.16, 17.708], [5.824, 3.156, 20.149], [7.538, 2.864, 17.523], [2.451, 9.625, 23.784], [1.322, 7.921, 13.534], [2.448, 2.941, 22.259], [4.164, 7.001, 19.656], [5.948, 8.19, 22.264], [7.688, 6.921, 19.634], [4.199, 6.786, 21.778], [5.969, 7.817, 20.157], [9.45, 9.621, 23.789], [7.698, 9.308, 21.972], [2.448, 1.565, 23.731], [7.553, 8.215, 18.07], [4.236, 8.082, 13.123], [4.201, 0.275, 23.356], [0.889, 1.133, 16.014], [0.517, 1.536, 19.564], [2.449, 6.815, 23.734], [0.699, 9.308, 21.969], [0.702, 6.787, 21.778], [3.479, 0.774, 12.294], [0.699, 4.058, 21.966], [5.949, 2.942, 22.259], [7.7, 0.274, 23.357], [2.446, 4.373, 23.785], [7.697, 6.788, 21.778], [9.523, 7.628, 19.967], [4.198, 1.537, 21.775], [7.699, 5.525, 23.358], [0.701, 1.536, 21.773], [9.449, 2.94, 22.258], [5.756, 2.039, 15.746], [5.95, 4.369, 23.788], [5.422, 7.996, 15.706], [4.198, 5.525, 23.36], [7.7, 1.536, 21.774], [6.278, 4.522, 17.154], [0.7, 5.524, 23.356], [9.449, 6.812, 23.732], [2.538, 9.4, 17.714], [4.199, 4.059, 21.971], [2.714, 5.572, 19.829], [9.449, 8.19, 22.263], [2.488, 8.132, 20.123], [4.202, 9.311, 21.967], [9.449, 1.56, 23.727], [9.81, 0.076, 19.263], [2.45, 8.191, 22.262], [0.77, 6.408, 14.566], [0.7, 0.275, 23.355], [9.32, 5.862, 14.104], [2.964, 4.23, 15.694], [1.008, 8.12, 18.066], [5.948, 9.619, 23.793], [7.479, 5.758, 16.145], [9.45, 4.371, 23.786], [2.348, 2.72, 20.104], [5.903, 9.076, 17.186], [1.732, 0.624, 18.145], [0.94, 6.784, 19.645], [5.95, 1.559, 23.726], [7.7, 4.059, 21.969], [5.946, 6.81, 23.734], [9.564, 9.098, 17.725], [7.062, 10.106, 15.98], [6.252, 5.873, 12.812], [4.521, 1.834, 13.816], [2.787, 3.408, 13.781], [6.106, 9.361, 14.018], [9.735, 7.405, 15.999], [7.923, 1.491, 15.588], [2.671, 9.638, 13.705], [0.202, 5.276, 18.547], [8.263, 6.522, 12.328], [4.433, 10.382, 14.642], [4.161, 8.204, 18.047], [2.586, 7.168, 11.747], [0.321, 2.67, 17.636], [4.877, 6.503, 14.366], [9.898, 2.29, 14.643], [4.527, 0.196, 17.476], [5.628, 3.333, 12.992], [9.691, 0.283, 16.396]]}, "structure_after_r2SCAN": {"cell_angstrom": [10.5, 10.5, 29.0], "elements": "Si Si O O O Si O Si Si O O Si O O Si O O O O O O Si O O Si Si Si Si O O O Si O O O O Si O Si O O O O O Si O O O Si O O Si O Si O O Si O O O Si O Si O O O O O Si O Si O Hf O Hf O O O O O O O O O Hf Hf Hf Hf O O O O O O O Hf Hf Hf O O O O O Hf Hf O O O O Hf O Hf O O O Hf O Hf Hf O Hf O O Hf O O O O Hf Hf Hf O Hf O O O O O Hf O Hf O O O Tm O O Tm O Tm O Tm Tm O Tm O O Tm O Tm O O O O", "tags": "11010011101110000100101101000010011000100000001101111100010111110011101111111111112121212122211211222122222122221212212212121221212111212111122211111111111111111111", "positions_angstrom": [[8.407, 6.686, 15.17], [5.722, 7.514, 9.5], [6.332, 1.3, 5.207], [3.866, 5.163, 12.203], [5.314, 8.679, 8.414], [4.929, 1.329, 6.061], [2.301, 9.209, 11.318], [7.65, 3.824, 10.516], [10.403, 1.656, 13.198], [9.841, 3.925, 6.934], [6.06, 4.296, 10.58], [7.733, 1.048, 12.1], [2.388, 3.379, 11.03], [1.359, 10.039, 5.454], [8.41, 9.022, 7.401], [3.289, 8.158, 5.634], [5.456, 6.79, 6.43], [9.109, 8.242, 11.364], [3.045, 9.826, 7.647], [9.927, 9.384, 6.972], [4.441, 6.685, 10.036], [8.284, 3.799, 7.396], [2.125, 5.802, 10.082], [9.184, 0.69, 12.741], [10.483, 0.13, 6.099], [0.804, 4.2, 17.485], [7.74, 1.018, 5.981], [6.879, 6.454, 7.125], [4.402, 2.863, 6.141], [0.426, 1.409, 6.969], [0.234, 2.444, 11.801], [3.821, 6.833, 6.413], [3.861, 0.31, 5.37], [3.106, 2.026, 15.895], [1.888, 9.8, 15.854], [8.003, 7.577, 6.796], [0.567, 2.962, 7.36], [3.082, 6.84, 7.891], [1.166, 2.476, 10.427], [7.867, 2.301, 6.968], [8.279, 9.181, 8.993], [9.19, 0.723, 5.228], [6.716, 6.516, 8.744], [3.444, 5.372, 5.787], [4.472, 10.071, 8.42], [1.948, 3.514, 6.786], [6.782, 0.972, 13.435], [4.218, -0.009, 9.934], [2.856, 9.693, 6.016], [7.538, 7.66, 14.191], [7.714, 2.304, 11.12], [3.343, 5.802, 9.084], [6.618, 7.991, 10.763], [5.473, 4.627, 12.047], [8.104, 3.951, 8.988], [0.556, 2.949, 8.978], [3.469, 4.04, 6.736], [2.751, 6.094, 14.977], [7.447, 10.14, 6.763], [4.838, 4.702, 15.692], [4.512, 1.656, 16.714], [1.774, 1.009, 10.149], [2.466, 4.259, 12.377], [8.58, 4.768, 11.366], [3.98, 4.497, 8.241], [5.157, 0.792, 7.594], [1.343, 5.363, 12.741], [7.31, 10.277, 11.214], [2.914, 0.126, 10.89], [7.414, 4.981, 6.7], [7.976, 8.961, 10.551], [1.134, 0.814, 13.87], [7.674, 3.094, 19.409], [9.519, 2.872, 20.057], [3.79, 3.808, 19.354], [5.044, 5.447, 18.508], [0.814, 4.631, 15.902], [4.7, 2.868, 17.796], [7.596, 5.021, 18.915], [2.457, 4.14, 17.654], [5.799, 3.14, 20.071], [7.522, 2.826, 17.458], [2.42, 9.609, 23.693], [1.29, 7.896, 13.499], [2.418, 2.925, 22.167], [4.135, 6.995, 19.554], [5.918, 8.174, 22.173], [7.657, 6.905, 19.539], [4.168, 6.77, 21.687], [5.94, 7.8, 20.076], [9.42, 9.605, 23.698], [7.668, 9.292, 21.88], [2.418, 1.549, 23.64], [7.511, 8.186, 17.984], [4.191, 8.071, 13.088], [4.17, 0.26, 23.265], [0.868, 1.141, 15.958], [0.479, 1.52, 19.481], [2.419, 6.799, 23.643], [0.669, 9.292, 21.877], [0.671, 6.771, 21.686], [3.439, 0.77, 12.269], [0.668, 4.042, 21.875], [5.918, 2.926, 22.168], [7.67, 0.258, 23.266], [2.416, 4.357, 23.694], [7.667, 6.772, 21.687], [9.483, 7.618, 19.888], [4.167, 1.521, 21.684], [7.669, 5.509, 23.266], [0.671, 1.52, 21.682], [9.419, 2.925, 22.167], [5.729, 2.041, 15.706], [5.92, 4.354, 23.696], [5.39, 7.996, 15.632], [4.168, 5.509, 23.268], [7.67, 1.521, 21.683], [6.23, 4.473, 17.091], [0.669, 5.508, 23.265], [9.419, 6.796, 23.64], [2.508, 9.399, 17.653], [4.169, 4.043, 21.879], [2.674, 5.578, 19.743], [9.419, 8.175, 22.171], [2.461, 8.136, 20.038], [4.172, 9.295, 21.876], [9.419, 1.545, 23.636], [9.75, 0.089, 19.156], [2.42, 8.175, 22.17], [0.727, 6.377, 14.502], [0.67, 0.26, 23.263], [9.276, 5.836, 14.034], [2.913, 4.219, 15.637], [0.962, 8.12, 17.985], [5.918, 9.603, 23.702], [7.424, 5.705, 16.057], [9.419, 4.355, 23.694], [2.316, 2.716, 20.03], [5.869, 9.072, 17.1], [1.711, 0.619, 18.088], [0.908, 6.787, 19.555], [5.92, 1.543, 23.635], [7.669, 4.043, 21.877], [5.916, 6.794, 23.642], [9.51, 9.074, 17.604], [7.05, 10.089, 15.913], [6.193, 5.906, 12.711], [4.51, 1.843, 13.766], [2.759, 3.39, 13.733], [6.056, 9.341, 13.92], [9.668, 7.379, 15.945], [7.897, 1.482, 15.52], [2.632, 9.627, 13.675], [0.161, 5.267, 18.485], [8.207, 6.554, 12.262], [4.418, 10.376, 14.602], [4.122, 8.183, 17.952], [2.548, 7.161, 11.715], [0.287, 2.657, 17.579], [4.85, 6.475, 14.32], [9.889, 2.339, 14.609], [4.499, 0.184, 17.421], [5.626, 3.382, 12.988], [9.67, 0.288, 16.321]]}, "notes_on_the_results": {"known_limit": "Where our DFT code holds a lanthanide's 4f shell in the core, it uses pslibrary's PAW files with an added f projector. That projector was set by agreement with VASP, so a repeat in VASP isn't wholly independent. "}, "run_times": ["melt and quench of 2 cells with the learned potential PET-MAD, 64 runs (164 atoms): 2,026 to 4,630 s each on 4 vCPUs (AMD EPYC, Intel Xeon).", "r²SCAN relaxation in our DFT code, 127 runs (164 atoms): 117 to 1,345 s each on 16 vCPUs (AMD EPYC, Intel Xeon).", "HSE06 single point in our DFT code, 4 runs (164 atoms): 503 to 930 s each on 16 vCPUs (AMD EPYC, Intel Xeon)."]}